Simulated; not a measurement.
{"formula": "ScPd2Cd", "space_group": "Fm-3m", "property": "orbital make-up of the electronic states", "method": {"name": "r²SCAN, with Löwdin's projections of the states", "program": "our DFT code", "known_error": "In our tests on 61 crystals, our DFT code and VASP agreed within 0.05 eV on a centre and 1 point on a share nine times in ten, but another choice of orbitals often changes a share by 10 to 60% of itself, and typically moves a centre by 0.1 eV, or by 0.3 for an early metal's d and 0.7 for a metal's p."}, "notes": ["Our DFT code projects the states on free atoms' orbitals, made orthogonal by Löwdin's method, and our own script averages over energy, so counts and shares are approximate.", "A shell's centre is the mean energy of the middle 80% of its filled states, over all its element's atoms, and its marks are the means around their 10% and 90% points. Its count includes its share of the bonds, so a formally empty shell has one too.", "In our tests against measurement (in arXiv:1505.05245 and arXiv:2007.11150), r²SCAN put the d states of Zn and Cd 1.6 to 3.2 eV too high.", "Energies are from the Fermi level, and states are counted down to −12 eV, or −17 for Sc 3d and Cd 4d. A shell may have gaps between its marks, so its centre is a mean and needn't be a level. Weight in a distant band can pull a mark far out, and the centre too.", "Densities of states are of both spins, and are converged to about 5%, except beside narrow peaks and in dips. Those at the Fermi level are averaged over about 0.1 eV, so beside a steep edge they take in its tail.", "The d shell of Sc is wide enough to take in part of the neighbours' states, so its weight in the filled states and at the Fermi level can be too high."], "caution": "Some of these results are doubtful; see the notes after them.", "values": {"filled_shells": {"Sc 3d": {"electrons_per_atom": 1.7, "centre_eV": -2.52, "lower_mark_eV": -4.9, "upper_mark_eV": -0.2}, "Pd 4d": {"electrons_per_atom": 9.4, "centre_eV": -3.24, "lower_mark_eV": -4.4, "upper_mark_eV": -2.2}, "Cd 4d": {"electrons_per_atom": 9.9, "centre_eV": -9.01, "lower_mark_eV": -9.1, "upper_mark_eV": -8.7}}, "states_at_the_fermi_level_per_eV_per_atom": 0.56, "mean_states_per_eV_per_atom_in_ranges_from_the_fermi_level": {"−1.5 to 0 eV": 0.37, "−0.3 to 0 eV": 0.56, "0 to 0.3 eV": 0.55, "0 to 1.5 eV": 0.55}, "shares_at_the_fermi_level_percent": {"Sc 3d": 36, "Pd 4d": 17, "the rest": 46}, "states_at_the_fermi_level_per_eV_per_atom_of_its_element": {"Sc 3d": 0.82, "Pd 4d": 0.19, "Cd 4d": 0.009}}, "structure": {"cell": {"a": 6.509}, "sites": [["Sc", "4a", 0, 0, 0], ["Pd", "8c", 0.25, 0.25, 0.25], ["Cd", "4b", 0.5, 0.5, 0.5]], "relaxed_in": "r²SCAN", "starting_structure": "a calculated one from the Open Quantum Materials Database"}, "ground_state": {"method": "r²SCAN", "program": "our DFT code", "energy_above_hull_meV_per_atom": 0, "magnetic_order": "none"}, "notes_on_the_results": {"notes": ["Within 1.5 eV of the Fermi level the density of states, per eV and atom and averaged over about 0.1 eV, is highest (0.66) at +1.00 eV. Within 1.5 eV of the Fermi level it is lowest (0.19) at −0.80 eV.", "The rest of the states lies in shells that aren't named, such as most elements' outer s, or in no orbital, as between the atoms. At the Fermi level it is so large that the named shells are a poor description. Most metals' empty p shells aren't projected on, so their neighbours' counts and shares take in part of that weight."]}, "run_times": {"this_property": ["Our DFT code, r²SCAN single point with density of states (4 atoms, 10×10×10 k-mesh, 18×18×18 k-mesh for the density of states): 8 s on 4 vCPUs (AMD EPYC)."]}}